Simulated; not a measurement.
{"formula": "NiRh3B2", "space_group": "C2/m", "property": "electric field gradients and quadrupole couplings", "method": {"name": "r²SCAN", "program": "our DFT code", "known_error": "In our tests on 74 crystals, 83 quadrupole couplings of various elements lay typically 10% from the measured ones, and within 25% four times in five, though small ones can be far off."}, "notes": ["The gradients are for atoms at rest. Vzz is the tensor's principal value of largest size. A coupling is the size of eQVzz/h, for the isotope's tabulated quadrupole moment Q (Stone, IAEA, INDC(NDS)-0833, 2021). A site's number counts its element's sites in the structure's order.", "The gradient at Ni is less sure than the known error says. In our repeats of gradients over 0.3 × 10²¹ V/m² that passed our other checks, our DFT code's and VASP's sizes differed by over a quarter at 17 of 48 sites of Ni and 12 of 44 of Ir, against 4% of all others."], "caution": "Some of these results are doubtful; see the notes after them.", "structure": {"cell": {"a": 11.962, "b": 3.265, "c": 7.518, "beta": 112.85}, "sites": [["Ni", "4i", 0.0606, 0, 0.1657], ["Rh", "4i", 0.1681, 0, 0.5316], ["Rh", "4i", 0.3084, 0, 0.9184], ["Rh", "4i", 0.452, 0, 0.3017], ["B", "4i", 0.1223, 0, 0.8856], ["B", "4i", 0.361, 0, 0.6633]], "relaxed_in": "r²SCAN", "starting_structure": "a calculated one from the Alexandria database"}, "values": {"sites": {"Ni": {"Vzz_1e21_V_per_m2": -4.47, "asymmetry": 0.0, "isotope": "61Ni", "quadrupole_coupling_size_MHz": 17.5, "highest_NQR_line_MHz": 8.75}, "Rh1": {"Vzz_1e21_V_per_m2": 2.5, "asymmetry": 0.11}, "Rh2": {"Vzz_1e21_V_per_m2": -6.89, "asymmetry": 0.34}, "Rh3": {"Vzz_1e21_V_per_m2": 2.35, "asymmetry": 0.46}, "B1": {"Vzz_1e21_V_per_m2": 0.73, "asymmetry": 0.22, "Vzz_axis": "at 57° to its shortest bond (to Ni)", "isotope": "11B", "quadrupole_coupling_size_MHz": 0.721, "highest_NQR_line_MHz": 0.363}, "B2": {"Vzz_1e21_V_per_m2": 0.23, "asymmetry": 0.7, "Vzz_axis": "towards a neighbouring Rh", "isotope": "11B", "quadrupole_coupling_size_MHz": 0.221, "highest_NQR_line_MHz": 0.119}}}, "ground_state": {"method": "r²SCAN", "program": "our DFT code", "energy_above_hull_meV_per_atom": 13, "magnetic_order": "none"}, "notes_on_the_results": {"notes": ["By Löwdin's projections, B1's p orbital along the axis of Vzz holds 0.84 electrons, and the two across it 0.88 each on average; B2's p orbital along the axis of Vzz holds 0.86 electrons, and the two across it 0.87 each on average. These counts move charge from anions to cations, so they compare only between sites with like neighbours, and to about 0.03 electron. In our tests an imbalance of under 0.2 electron followed the gradient poorly.", "At Ni, Rh1, Rh2 and Rh3, a coarser mesh of k-points may change the gradient by up to a quarter, or by 0.04 × 10²¹ V/m² where it is small."]}, "run_times": {"this_property": ["Our DFT code, r²SCAN single point with electric field gradients, 2 runs (12 atoms): 20 s (756 k-points) and 34 s (1,470 k-points) on 16 vCPUs (AMD EPYC).", "Our DFT code, r²SCAN single point (12 atoms, 756 k-points): 22 s on 16 vCPUs (AMD EPYC).", "Together these used 20 vCPU-minutes."]}}